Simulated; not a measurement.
{"formula": "BiCrTeO6", "space_group": "P-31c", "property": "Bader charges", "method": {"name": "r²SCAN+U (U = 1 eV on Cr), with Bader's analysis of the density", "program": "our DFT code", "known_error": "In our tests on over 100 crystals, our DFT code's and VASP's mean charges of an element differed by 0.01 e in the median, and by about 0.3 e at most, in perchlorates, where our DFT code's match a calculation with all the electrons."}, "notes": ["A Bader charge is not an oxidation state: in a salt it's usually smaller, and in an alloy it also counts how the atoms share the space.", "Our own script averages the atoms' charges, and gives any maximum of the density on a bond between two like atoms of a non-metal or metalloid to those atoms.", "The values leave out spin–orbit coupling.", "The remaining notes are on the crystal's structure and ground state.", "In our tests on oxides, the gap in r²SCAN with a U missed measured ones by 0.5 eV on average, and was about as often too wide as too narrow.", "With spin–orbit coupling a gap in r²SCAN+U is usually too narrow, so it needn't be nearer the real one than the gap without.", "r²SCAN+U can choose the wrong magnetic order, or give one to a crystal that really has none."], "caution": "The crystal's structure or ground state is in some doubt; see the notes after the results.", "values": {"mean_charges_e": {"Bi": 2.13, "Cr": 1.89, "Te": 3.41, "O": -1.24}, "mean_basin_volumes_Å3": {"Bi": 17.8, "Cr": 7.7, "Te": 8.6, "O": 13.6}}, "structure": {"cell": {"a": 5.179, "c": 9.972}, "sites": [["Bi", "2b", 0, 0, 0], ["Cr", "2c", "1/3", "2/3", 0.25], ["Te", "2d", "2/3", "1/3", 0.25], ["O", "12i", 0.008, 0.3732, 0.6426]], "relaxed_in": "r²SCAN+U (U = 1 eV on Cr)", "starting_structure": "a calculated one from the Materials Project"}, "ground_state": {"method": "r²SCAN+U", "program": "our DFT code", "energy_above_hull_meV_per_atom": 0, "magnetic_order": "antiferromagnetic"}, "notes_on_the_results": {"notes": ["The remaining notes are on the crystal's structure and ground state.", "The ground state's band edges weren't searched for again with spin–orbit coupling, so its gap with that may be too wide."]}, "run_times": {"this_property": ["Our DFT code, r²SCAN+U single point with Bader charges (36 atoms, 128 k-points, spin-polarised): 69 s on 16 vCPUs (AMD EPYC)."]}}